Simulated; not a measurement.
{"step": "Ti(CH3)2Cp2* → Ti(CH2)(CH3)Cp2* + H*", "abbreviations": {"Cp": "cyclopentadienyl, C5H5"}, "face": "TiSi(210)", "about": "Part of a network of reactions for the thermal atomic layer deposition of TiSi on itself. The slab was cut from the crystal at rev-vdW-DF2's lattice (a = 6.520, b = 3.632, c = 4.994 Å), and is 8.2 Å thick, with its lowest 56% of atoms held and Si outermost. In rev-vdW-DF2 it had the lowest surface energy of 38 endings of 9 low-index faces that aren't polar, each in its smallest cell, at chemical potentials midway between those of the film's equilibria with its two neighbouring solids. In rev-vdW-DF2's tests of this slab with Cl, CO and an adatom, a finer k-mesh than the energies' moved an energy of adsorption by up to 0.005 eV (0.3%), a wider cell (where the site was the same) by 0.006 eV (0.4%), and more held layers by 0.03 eV (1.6%), where the percentages are of those energies' mean size.", "method": "Plane-wave PAW DFT in our DFT code. rev-vdW-DF2 made the structures and vibrations, from starts that learned potentials proposed, and r²SCAN+rVV10, optB88-vdW and RPBE are single points on those structures. optB88-vdW is close kin to rev-vdW-DF2, so their agreement shows little, and RPBE has no dispersion, so it binds large fragments too weakly. A star marks what is adsorbed. Each fragment is alone in its cell on a clean face, where a film that grows is crowded and rough. Energies are electronic, with no zero-point energy unless they say so. The slab is Ti64Si64, with its lowest 72 atoms held, in a cell of 1.95 nm² by 27.5 Å, with a dipole correction. Its k-mesh is 2×2 shifted for structures and 2×2 shifted for energies, which are extrapolated from a Gaussian smearing of 0.2 eV. Each energy had a search for lower electronic states. rev-vdW-DF2's also tested for a magnet, and the other methods have spin only where it found one. Wavenumbers are with the slab held still, so by the reduced mass the stretch of a bond to one of its atoms is too low, by up to about half where that atom is much the lighter. Reactants and products are each at their lowest found, and apart, from runs that aren't among those timed here. For a metal complex that any cycle doses, a whole silane, H2, O2, O3 and N2O, that is only among the forms in which it lands from the gas. Free molecules and solids were relaxed in rev-vdW-DF2 too, in cells and meshes of their own, and each method has one cutoff for them and the slab. Atoms count as bonded within 1.22 times the sum of their covalent radii plus 0.1 Å, and hollows of different stacking aren't told apart.", "search": "The learned potential PET-MAD began 18 scans and 40 guesses with the bonds half made, and refined the lowest, which it also tried at 24 other places. Another learned potential climbed from 32 copies of the lowest tops. DFT tried 4 of the lowest paths, and a lower one may exist. Moves between sites and conformers are taken to be faster than the step. One calculator jumped between all these structures, which is the likely cause of any warning on its trajectory's energy.", "known_errors": ["Against 15 barriers of small molecules on Ru, Rh, Ir and NiAl, derived from measurements (three are those of functionals that match molecular beams, one of them RPBE), the mean absolute error was 0.41 eV (46% of the mean size) in rev-vdW-DF2, 0.50 (55%) in r²SCAN+rVV10, 0.35 (39%) in optB88-vdW and 0.16 (18%) in RPBE. On average rev-vdW-DF2 put the 7 from the gas 0.56 eV (77%) too low, the 5 splittings on the surface 0.29 eV (31%) too low and the 3 recombinations 0.28 eV (22%) too high. In rev-vdW-DF2, 29 differences between them of over 0.2 eV (0.87 on average) were 58% off, and 86% had the right sign. So rev-vdW-DF2 missed our pass mark (0.2 eV and 25%, with differences under 50% off and 85% right in sign). RPBE met it. Trends between faces are barely tested. No measured case had a halogen, a precursor or a large ligand, or was on Mo or a silicide.", "In all 26 whole reactions that were checked against tabulated enthalpies (of metal halides, carbonyls and RuO₄), all four methods put the way from the gaseous precursor to the film too far uphill, by a mean 1.6 to 1.9 eV a molecule (47% to 57% of the mean size). Their spread doesn't show this error, and how it's shared among the steps is unknown.", "A random 162 steps were searched again on PET-MAD alone, about three times as hard and from another seed. In rev-vdW-DF2 its top was over 0.1 eV lower (about 14% of a typical barrier) in 24, and that much higher in 11. Only 10 of the lower ones were converged saddles that lead to the products, and those were at most 0.5 eV lower.", "As a test of the program alone, VASP made r²SCAN+rVV10 single points on the same structures for 1099 steps of smaller fragments without spin. Its barriers differed from our DFT code's by a mean 0.004 eV (0.6% of their mean size), and by at most 0.03."], "outcome": "The top is a saddle that was converged on DFT's forces, with a negative curvature along its mode. DFT relaxations from its two sides gave the structures before and after it. Those could stop at 0.05 eV/Å, so either may be a shelf and no true minimum.", "top_above_the_reactants_eV": {"rev-vdW-DF2": 1.01, "r²SCAN+rVV10": 1.11, "optB88-vdW": 1.08, "RPBE": 1.3, "range": "0.29 eV, 26% of their mean size (0.10 eV without RPBE)"}, "top_above_the_free_molecule_eV": {"rev-vdW-DF2": -0.06, "r²SCAN+rVV10": -0.02, "optB88-vdW": -0.1, "RPBE": 1.5, "range": "1.60 eV, 381% of their mean size (0.08 eV without RPBE)", "signs": "differ, but only by RPBE's"}, "reaction_energy_eV": {"rev-vdW-DF2": -0.46, "r²SCAN+rVV10": -0.41, "optB88-vdW": -0.32, "RPBE": 0.33, "range": "0.79 eV, 208% of their mean size (0.14 eV without RPBE)", "signs": "differ, but only by RPBE's"}, "rates": {"about": "By transition-state theory, at kT/h over the highest in free energy of the top and the two sides, with no tunnelling, diffusion or count of equivalent paths. Where two fragments meet, a constant is per site, and is to be multiplied by both coverages. The adsorbate's atoms vibrate harmonically on a rigid slab, with imaginary modes and those under 50 cm⁻¹ raised to that, which understates the entropy of what is loosely bound.", "°C": [200, 300, 400], "forward": {"rev-vdW-DF2_zero_point_change_to_the_top_eV": -0.19, "rev-vdW-DF2_prefactor_over_the_top_at_300_°C_per_s": "1.8e+12", "log10_rate_constant_per_s": {"rev-vdW-DF2": [3.4, 5.0, 6.1], "r²SCAN+rVV10": [2.4, 4.1, 5.4], "optB88-vdW": [2.7, 4.4, 5.6], "RPBE": [0.4, 2.5, 4.0], "range": [3.0, 2.5, 2.1], "range_without_RPBE": [1.0, 0.9, 0.7]}}, "backward": {"rev-vdW-DF2_zero_point_change_to_the_top_eV": -0.08, "rev-vdW-DF2_prefactor_over_the_top_at_300_°C_per_s": "7.0e+13", "log10_rate_constant_per_s": {"rev-vdW-DF2": [-1.1, 1.6, 3.6], "r²SCAN+rVV10": [-1.5, 1.3, 3.2], "optB88-vdW": [-0.2, 2.3, 4.1], "RPBE": [4.4, 6.1, 7.4], "range": [5.9, 4.8, 4.2], "range_without_RPBE": [1.3, 1.0, 0.9]}}, "from_the_gas": {"about": "Of an ideal gas that is trapped at every collision, and then either leaves or takes this step, on 15 sites a nm².", "collisions_per_site_and_s_at_10_Pa": [5600.0, 5100.0, 4700.0], "log10_chance_per_collision": {"rev-vdW-DF2": [-3.4, -3.7, -3.9], "r²SCAN+rVV10": [-3.9, -4.1, -4.2], "optB88-vdW": [-3.0, -3.4, -3.6], "RPBE": [-20.1, -17.5, -15.6], "range": [17.1, 14.1, 12.0], "range_without_RPBE": [0.9, 0.7, 0.6]}}}, "in_rev-vdW-DF2": {"apart": {"Ti(CH3)2Cp2*": "C to 1 Ti", "Ti(CH2)(CH3)Cp2*": "Ti to 1 Si; C to 1 Si and 2 Ti; C to 1 Ti; H to 1 Ti (×2)", "H*": "H to 1 Si and 2 Ti"}, "along_the_path": {"before": {"eV_against_the_top_on_the_structures_mesh": -1.01, "parting_C6–H8_Å": 1.11, "bonded": "C to 1 Ti"}, "top": {"eV_against_the_top_on_the_structures_mesh": 0.0, "parting_C6–H8_Å": 1.77, "bonded": "C to 1 Ti; H to 1 Ti; H to 2 Ti"}, "after": {"eV_against_the_top_on_the_structures_mesh": -0.12, "parting_C6–H8_Å": 2.3, "bonded": "C to 1 Ti; H to 1 Si and 2 Ti"}}, "at_the_top": {"bonds_to_the_slab_Å": {"C6–Ti(s)": [2.19], "H7–Ti(s)": [2.14], "H8–Ti(s)": [1.83, 2.07]}, "own_bonds_Å": {"Ti1–C2": 2.24, "Ti1–C6": 2.13, "Ti1–C10": 2.42, "Ti1–C12": 2.41, "C10–C12": 1.42, "Ti1–C14": 2.41, "C12–C14": 1.42, "Ti1–C16": 2.39, "C14–C16": 1.41, "Ti1–C18": 2.38, "C10–C18": 1.41, "C16–C18": 1.43, "Ti1–C20": 2.39, "Ti1–C22": 2.41, "C20–C22": 1.42, "Ti1–C24": 2.42, "C22–C24": 1.41, "Ti1–C26": 2.38, "C24–C26": 1.42, "Ti1–C28": 2.39, "C20–C28": 1.41, "C26–C28": 1.42}, "bader_charge_e": -0.65, "bader_charges_e": {"Ti1": 1.7, "C2": -0.45, "C6": -0.68, "C10": -0.11, "C12": -0.14, "C14": -0.11, "C16": -0.14, "C18": -0.14, "C20": -0.13, "C22": -0.12, "C24": -0.11, "C26": -0.14, "C28": -0.12}, "work_function_eV": {"clean": 4.58, "with_it": 3.93}, "d_band_centre_of_the_bonded_atoms_when_clean_eV": 1.04, "largest_move_of_a_slab_atom_Å": 0.36, "wavenumbers_cm-1": "798i 42 44 55 61 74 87 96 150 199 216 235 241 251 261 273 298 315 326 350 392 420 442 539 555 591 597 598 599 626 713 757 793 797 800 803 809 826 830 832 833 836 863 893 897 900 917 920 1008 1008 1015 1021 1055 1058 1061 1062 1131 1133 1223 1252 1256 1324 1366 1368 1370 1373 1383 1416 1430 1431 1437 1439 2776 2779 2868 2987 3046 3100 3102 3128 3133 3135 3141 3141 3149 3155 3158", "structure_Å": "Ti1 0.00 0.00 3.59; C2 1.26 -1.35 2.32; H3 1.37 -0.61 1.50; H4 0.67 -2.23 2.05; H5 2.25 -1.63 2.72; C6 -1.04 0.95 1.99; H7 -2.06 0.53 1.79; H8 0.02 0.77 0.59; H9 -1.09 2.06 2.03; C10 -2.29 -0.63 4.06; H11 -3.12 -0.06 3.65; C12 -1.66 -1.75 3.46; H13 -1.91 -2.17 2.49; C14 -0.64 -2.20 4.33; H15 0.02 -3.05 4.16; C16 -0.61 -1.35 5.46; H17 0.06 -1.43 6.31; C18 -1.63 -0.37 5.29; H19 -1.88 0.43 5.98; C20 0.45 2.24 4.31; H21 -0.36 2.97 4.32; C22 1.33 1.98 3.23; H23 1.33 2.48 2.27; C24 2.22 0.95 3.63; H25 3.02 0.54 3.02; C26 1.88 0.56 4.95; H27 2.36 -0.22 5.53; C28 0.80 1.37 5.38; H29 0.32 1.33 6.35; Ti(s) -1.55 1.46 -0.07; Ti(s) 1.45 1.24 -0.84"}}, "notes": ["Ti(CH3)2Cp2* is taken as it lands from the gas, with no full bond from its Ti to the slab. A form with one may be much lower, and may be the one in which it lands on another face.", "Whatever has over nine atoms other than H is in a wider cell than the rest. Each energy is taken against its own cell's clean slab.", "In RPBE the reactant lies above the free molecule at this structure, so that method's rates here mean little."], "run_times": ["a search for a fragment's poses with the learned potential PET-MAD (157 atoms): 1,797 s on 16 vCPUs (AMD EPYC).", "a search for a step's saddles with the learned potential PET-MAD (157 atoms): 1,531 s on 16 vCPUs (AMD EPYC).", "rev-vdW-DF2 search for a saddle and its ends in our DFT code, with the learned potential PET-MAD choosing the steps, 2 runs (157 atoms): 1,546 to 4,423 s each on 16 vCPUs (AMD EPYC, Intel Xeon).", "rev-vdW-DF2 relaxation of a slab in our DFT code (128 atoms): 98 s on 16 vCPUs (AMD EPYC).", "rev-vdW-DF2 single point on a slab in our DFT code, with a search for lower electronic states, 3 runs (128 to 157 atoms): 168 to 441 s each on 16 vCPUs (AMD EPYC, Intel Xeon).", "r²SCAN+rVV10 single point on a slab in our DFT code, with a search for lower electronic states, 2 runs (128 to 157 atoms): 363 to 584 s each on 16 vCPUs (Intel Xeon).", "optB88-vdW single point on a slab in our DFT code, with a search for lower electronic states, 2 runs (128 to 157 atoms): 84 to 154 s each on 16 vCPUs (AMD EPYC, Intel Xeon).", "RPBE single point on a slab in our DFT code, with a search for lower electronic states, 2 runs (128 to 157 atoms): 49 to 76 s each on 16 vCPUs (AMD EPYC, Intel Xeon).", "searches for saddles and their ends with a learned potential, and not DFT (157 atoms): 23 s on one shared H100.", "rev-vdW-DF2 force constants of an adsorbate by finite differences in our DFT code, 5 runs (157 atoms): 1,641 to 5,019 s each on 16 vCPUs (AMD EPYC, Intel Xeon)."]}